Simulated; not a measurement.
{"formula": "Ca2Bi2O2Se3", "space_group": "C2/m", "property": "infrared spectrum", "method": {"name": "r²SCAN, from the harmonic vibrations at Γ and the Born charges", "program": "dft", "known_error": "In our tests of r²SCAN on 200 measured infrared and Raman lines of 41 crystals, half of the frequencies were within 1.6% and nine in ten within 7%, soft ones worst, but no intensity was compared with a measurement."}, "notes": ["By symmetry, the optical modes are 8Ag + 4Bg, seen in Raman spectra alone; and 4Au + 8Bu, seen in infrared spectra alone.", "Only a few kinds of bond are examined in naming a mode's motion, so it may also stretch others.", "The lines are at their harmonic, transverse frequencies. Stability away from Γ wasn't calculated. Intensities are areas, averaged over directions and for a mole of the formula as it's written. A relative one has the largest as 100, and is null where symmetry forbids the line. Brackets give the direction of the field that is absorbed. Only the main shares of the kinetic energy are given.", "The values leave out spin–orbit coupling.", "The remaining notes are on the crystal's structure and ground state.", "Without spin–orbit coupling, the gap in r²SCAN of a compound of Pb, Bi or Po can be far wider than the real one, as it is in PbTe and Bi₂Te₃.", "With spin–orbit coupling a gap in r²SCAN is usually too narrow, so it needn't be nearer the real one than the gap without."], "caution": "Some of these results are doubtful; see the notes after them.", "structure": {"cell": {"a": 13.262, "b": 4.004, "c": 9.269, "beta": 122.46}, "sites": [["Ca", "4i", 0.1184, 0, 0.4036], ["Bi", "4i", 0.3062, 0, 0.8638], ["O", "4i", 0.3125, 0, 0.641], ["Se", "2a", 0, 0, 0], ["Se", "4i", 0.3776, 0, 0.2923]], "relaxed_in": "r²SCAN", "starting_structure": "a calculated one, made by putting other elements into a structure from the Materials Project or the Crystallography Open Database and relaxing it with the learned potential PET-OMat"}, "values": {"infrared_active_lines": 12, "strongest_line_cm-1": 485, "its_intensity_km_per_mol": 1612, "total_intensity_km_per_mol": 6212, "highest_polar_longitudinal_frequency_cm-1": 559, "lines": [{"frequency_cm-1": 55, "symmetry": "Bu (⊥ b)", "relative_intensity": 13, "raman_active": false, "kinetic_energy": "Se 78%, Ca 15%"}, {"frequency_cm-1": 57, "symmetry": "Bg", "relative_intensity": null, "raman_active": true, "kinetic_energy": "Bi 76%, Se 22%", "motion": "shifts BiO groups"}, {"frequency_cm-1": 70, "symmetry": "Ag", "relative_intensity": null, "raman_active": true, "kinetic_energy": "Se 56%, Bi 35%"}, {"frequency_cm-1": 71, "symmetry": "Au (∥ b)", "relative_intensity": 84, "raman_active": false, "kinetic_energy": "Se 69%, Bi 28%", "motion": "stretches Bi–Se"}, {"frequency_cm-1": 78, "symmetry": "Ag", "relative_intensity": null, "raman_active": true, "kinetic_energy": "Bi 51%, Se 45%"}, {"frequency_cm-1": 89, "symmetry": "Bu (⊥ b)", "relative_intensity": 10, "raman_active": false, "kinetic_energy": "Se 72%, Bi 21%"}, {"frequency_cm-1": 92, "symmetry": "Ag", "relative_intensity": null, "raman_active": true, "kinetic_energy": "Bi 77%, Se 16%", "motion": "shifts BiO groups"}, {"frequency_cm-1": 94, "symmetry": "Au (∥ b)", "relative_intensity": 0, "raman_active": false, "kinetic_energy": "Ca 70%, Bi 17%"}, {"frequency_cm-1": 102, "symmetry": "Bg", "relative_intensity": null, "raman_active": true, "kinetic_energy": "Se 78%, Bi 22%", "motion": "stretches Bi–Se"}, {"frequency_cm-1": 118, "symmetry": "Bu (⊥ b)", "relative_intensity": 37, "raman_active": false, "kinetic_energy": "Se 60%, Ca 36%"}, {"frequency_cm-1": 127, "symmetry": "Bu (⊥ b)", "relative_intensity": 20, "raman_active": false, "kinetic_energy": "Bi 40%, Ca 33%, Se 23%", "motion": "stretches Bi–Se"}, {"frequency_cm-1": 146, "symmetry": "Au (∥ b)", "relative_intensity": 2, "raman_active": false, "kinetic_energy": "Se 99%", "motion": "stretches Bi–Se"}, {"frequency_cm-1": 150, "symmetry": "Ag", "relative_intensity": null, "raman_active": true, "kinetic_energy": "Se 59%, Ca 34%", "motion": "stretches Bi–Se"}, {"frequency_cm-1": 156, "symmetry": "Bg", "relative_intensity": null, "raman_active": true, "kinetic_energy": "Ca 92%"}, {"frequency_cm-1": 163, "symmetry": "Bu (⊥ b)", "relative_intensity": 3, "raman_active": false, "kinetic_energy": "Se 99%", "motion": "stretches Bi–Se"}, {"frequency_cm-1": 185, "symmetry": "Ag", "relative_intensity": null, "raman_active": true, "kinetic_energy": "Ca 57%, Bi 23%, Se 20%"}, {"frequency_cm-1": 202, "symmetry": "Bu (⊥ b)", "relative_intensity": 10, "raman_active": false, "kinetic_energy": "Ca 73%, Bi 22%"}, {"frequency_cm-1": 228, "symmetry": "Ag", "relative_intensity": null, "raman_active": true, "kinetic_energy": "Ca 92%"}, {"frequency_cm-1": 326, "symmetry": "Ag", "relative_intensity": null, "raman_active": true, "kinetic_energy": "O 97%", "motion": "turns BiO groups"}, {"frequency_cm-1": 328, "symmetry": "Au (∥ b)", "relative_intensity": 55, "raman_active": false, "kinetic_energy": "O 83%, Ca 16%", "motion": "turns BiO groups"}, {"frequency_cm-1": 351, "symmetry": "Bu (⊥ b)", "relative_intensity": 52, "raman_active": false, "kinetic_energy": "O 84%", "motion": "turns BiO groups"}, {"frequency_cm-1": 355, "symmetry": "Bg", "relative_intensity": null, "raman_active": true, "kinetic_energy": "O 94%", "motion": "turns BiO groups"}, {"frequency_cm-1": 485, "symmetry": "Bu (⊥ b)", "relative_intensity": 100, "raman_active": false, "kinetic_energy": "O 95%", "motion": "stretches Bi–O"}, {"frequency_cm-1": 541, "symmetry": "Ag", "relative_intensity": null, "raman_active": true, "kinetic_energy": "O 96%", "motion": "stretches Bi–O"}]}, "ground_state": {"method": "r²SCAN", "program": "dft", "energy_above_hull_meV_per_atom": 17, "magnetic_order": "none"}, "notes_on_the_results": {"notes": ["The second strongest line, at 71 cm⁻¹, is 84% as strong as the strongest, so a small error could make them change places.", "The Born charges, as means over directions and each element's atoms, are 2.98 for Ca, 4.73 for Bi, −2.62 for O and −3.39 for Se. A line's dipole needn't follow from the mean Born charges, since their principal values run from 2.46 to 3.62 for Ca, from 2.86 to 6.58 for Bi, from −3.55 to −2.04 for O and from −4.81 to −1.22 for Se."]}, "run_times": {"this_property": ["r²SCAN DFPT Γ-point phonons, permittivity and Born charges with their ground state (9 atoms, 120 k-points, further k-points of its own for the field's response): 2.5 min on 16 vCPUs (Intel Xeon)."]}}